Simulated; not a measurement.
{"formula": "RaTiSi2O7", "space_group": "P-1", "property": "relaxed structure and formation energy", "method": {"name": "r²SCAN", "program": "dft", "known_error": "On oxides and halides in our tests, it missed measured formation enthalpies by 0.07 eV per atom and volumes by 1% on average."}, "notes": ["The values with spin–orbit coupling rest on a further run, with no atom moved. All the others leave it out.", "The hull is built from a list of measured and predicted phases of these elements, in the same method. Most of those were relaxed by a learned potential and then loosely by DFT, which in a few left the potential's cell as it was.", "In our tests the cohesive energies of 22 transition metals missed by 0.4 eV per atom on average, and a compound carries its elements' errors in proportion.", "A label such as Si1 counts that element's sites, in the structure's order.", "The formation energy is relative to bcc Ra, ω-Ti (lower in r²SCAN than its usual form), diamond Si and O₂ molecules.", "Our list of phases has no other structure of this formula, so none was compared.", "Nearly all the compounds of Ra from which the hull is built are copies of like elements' compounds, so a missing competing phase is likelier than usual.", "Radium has no stable isotope, so this crystal is radioactive.", "In a wide-gap oxide of Ti, V, Nb, Ta, Mo or W, the gap in r²SCAN is typically 0 to 15% below the measured edge of absorption, by our tests."], "values": {"formation_energy_eV_per_atom": -3.202, "energy_above_hull_meV_per_atom": 14, "cohesive_energy_eV_per_atom": 6.42, "band_gap_eV": 4.42, "gap_is_direct": false, "least_direct_gap_eV": 4.51, "density_g_per_cm3": 4.84, "volume_Å3_per_atom": 13.8, "magnetic_order": "none", "formation_energy_with_spin_orbit_eV_per_atom": -3.201, "band_gap_with_spin_orbit_eV": 4.42, "least_direct_gap_with_spin_orbit_eV": 4.51, "dimensions_of_bonding": 3, "is_polar": false, "nearest_neighbours_Å": {"Si–O": 1.6, "Ti–O": 1.68, "Ra–O": 2.91}, "neighbours": {"Ra": "12 O at 2.91 to 3.49 Å [2 more O at 3.67 to 3.68 Å]", "Ti": "5 O (1 at 1.68 and 4 at 1.95 to 1.99 Å) [TiO₅ square pyramid]", "Si1 and Si2": "4 O at 1.60 to 1.63 Å [SiO₄ tetrahedron, angles 106 to 116°]", "O1, O2 and O6": "1 Si at 1.60 to 1.62 Å, 1 Ti at 1.95 to 1.99 Å (Si–O–Ti 131 to 163°) and 2 Ra at 2.94 to 3.49 Å", "O3": "1 Ti at 1.68 Å and 2 Ra at 2.98 and 3.03 Å", "O4 and O7": "2 Si at 1.62 to 1.63 Å (158 to 159° apart) and 1 Ra at 3.22 to 3.27 Å", "O5": "1 Si at 1.62 Å, 1 Ti at 1.96 Å (Si–O–Ti 113°) and 2 Ra at 2.91 and 3.08 Å"}, "shortest_distances_of_other_pairs_Å": {"Ti–Si": 3.0, "Si–Si": 3.19, "Ti–Ti": 3.48, "Ra–Ti": 3.58, "Ra–Si": 3.73}, "lowest_mixture_of_other_formulas": [{"formula": "RaTiSi3O9", "space_group": "P-6c2", "share_of_atoms": 0.674, "formation_energy_eV_per_atom": -3.187, "structure_is_by_analogy": true}, {"formula": "Ra2TiSi2O8", "space_group": "P4bm", "share_of_atoms": 0.243, "formation_energy_eV_per_atom": -3.248, "structure_is_by_analogy": true}, {"formula": "Ra2Ti9O20", "space_group": "P-1", "share_of_atoms": 0.083, "formation_energy_eV_per_atom": -3.358, "structure_is_by_analogy": true}], "energy_above_that_mixture_meV_per_atom": 14}, "structure": {"cell": {"a": 7.08, "b": 7.083, "c": 7.587, "alpha": 114.77, "beta": 115.37, "gamma": 90.63}, "sites": [["Ra", "2i", 0.2359, 0.2638, 0.4977], ["Ti", "2i", 0.1423, 0.641, 0.287], ["Si", "2i", 0.2914, 0.8095, 0.0546], ["Si", "2i", 0.2886, 0.2341, 0.0038], ["O", "2i", 0.0834, 0.6178, 0.8699], ["O", "2i", 0.0841, 0.2015, 0.7785], ["O", "2i", 0.2071, 0.7018, 0.5484], ["O", "2i", 0.2516, 0.0286, 0.0396], ["O", "2i", 0.3319, 0.8524, 0.2966], ["O", "2i", 0.3311, 0.4446, 0.2261], ["O", "2i", 0.5035, 0.7493, 0.0337]], "relaxed_in": "r²SCAN", "before_relaxation": {"source": "a guess, made by putting other elements into another crystal's structure, with its cell estimated from like compounds, by learned potentials and a fit to DFT's volumes", "space_group": "P-1", "cell": {"a": 7.007, "b": 7.032, "c": 7.573, "alpha": 115.03, "beta": 114.54, "gamma": 90.48}, "sites": [["Ra", "2i", 0.2301, 0.2796, 0.4929], ["Ti", "2i", 0.1367, 0.6445, 0.2864], ["Si", "2i", 0.2735, 0.8232, 0.0535], ["Si", "2i", 0.3061, 0.2528, 0.0101], ["O", "2i", 0.0576, 0.6384, 0.877], ["O", "2i", 0.1149, 0.2312, 0.7839], ["O", "2i", 0.1911, 0.6967, 0.5437], ["O", "2i", 0.2469, 0.0456, 0.0375], ["O", "2i", 0.3081, 0.8737, 0.2963], ["O", "2i", 0.3494, 0.4682, 0.2327], ["O", "2i", 0.4763, 0.7433, 0.0178]]}}, "notes_on_the_results": {"notes": ["DFT reaches this structure both by itself and after a learned potential has taken the relaxation's first steps. No distortion of lower symmetry was looked for, except any that an order of spins or orbitals brings, so the crystal may be unstable against one.", "Through its 12 O, Ra shares faces with 1 Ra and 2 Ti, edges with 3 Ra, 2 Ti and 4 Si, and corners with 4 Si. Through its 5 O, Ti shares faces with 2 Ra, edges with 2 Ra, and corners with 4 Si. Through its 4 O, each Si shares edges with 2 Ra, and corners with 2 Ra, 2 Ti and 2 Si (Si–O–Si 158 to 159°).", "No moments survive from a start with parallel spins.", "The band gap is indirect, from the zone-boundary point k = (0.5, 0.5, −0.5) to the zone-boundary point k = (0.5, 0, −0.5). The least direct gap lies at the zone-boundary point k = (0.5, 0.5, −0.5). Here k is in the reciprocal axes of the conventional cell."]}, "run_times": {"relaxation_and_ground_state": ["The learned potential PET-MAD, first guess at the structure, which DFT may not use (22 atoms): 17 s on 4 vCPUs (Intel Xeon).", "r²SCAN single point, 3 runs (22 atoms): from 18 s (150 k-points) to 37 s (36 k-points, spin-polarised) on 16 vCPUs (Intel Xeon), summing to 86 s.", "r²SCAN single point (22 atoms, 3×3×3 k-mesh): 15 s on 4 vCPUs (Intel Xeon).", "r²SCAN relaxation, 2 runs (22 atoms): 47 s (3×3×3 k-mesh, 9 steps) and 1.8 min (36 k-points, 16 steps) on 16 vCPUs (Intel Xeon).", "r²SCAN single point with band energies, 2 runs (22 atoms, 36 k-points): 18 s (bands at 54 k-points) and 33 s (bands at 125 k-points) on 16 vCPUs (Intel Xeon).", "r²SCAN+SOC single point with band energies (22 atoms, 3×3×3 k-mesh, bands at 12 k-points): 94 s on 16 vCPUs (Intel Xeon).", "Together these used 1.8 vCPU-hours."]}}